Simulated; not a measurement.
{"formula": "C12H10CuN4O4", "space_group": "P2_1/c", "property": "band gap", "method": {"name": "HSE06, without phonons or spin–orbit coupling", "program": "dft", "known_error": "In our tests on nine magnetic oxides of copper, HSE06's gap was always wider than the measured one, by 1.4 eV on average."}, "notes": ["Excitations within a partly filled d shell can absorb light far below this gap.", "The remaining notes are on the crystal's structure and ground state.", "r²SCAN+rVV10 can choose the wrong magnetic order, or give one to a crystal that really has none."], "caution": "The crystal's structure or ground state is in some doubt; see the notes after the results.", "values": {"band_gap_eV": 3.51, "gap_type": "direct", "valence_top_at": "Γ", "conduction_bottom_at": "Γ", "least_direct_gap_eV": 3.51, "sizes_of_the_largest_moments_within_atomic_spheres_μB": {"Cu": 0.73}}, "structure": {"cell": {"a": 8.054, "b": 5.754, "c": 12.986, "beta": 96.42}, "sites": [["Cu", "2a", 0, 0, 0], ["C", "4e", 0.1803, 0.1209, 0.7037], ["C", "4e", 0.2391, 0.0749, 0.6091], ["C", "4e", 0.2393, 0.1832, 0.2587], ["C", "4e", 0.3561, 0.2181, 0.5693], ["C", "4e", 0.3553, 0.0374, 0.2203], ["C", "4e", 0.4144, 0.0887, 0.126], ["O", "4e", 0.051, 0.7386, 0.0867], ["O", "4e", 0.1695, 0.6321, 0.426], ["N", "4e", 0.1759, 0.6244, 0.0523], ["N", "4e", 0.2395, 0.6862, 0.9703], ["H", "4e", 0.091, 0.0059, 0.7335], ["H", "4e", 0.1929, 0.1449, 0.332], ["H", "4e", 0.4006, 0.1769, 0.4959], ["H", "4e", 0.3995, 0.6156, 0.7636], ["H", "4e", 0.5083, -0.0209, 0.0971]], "relaxed_in": "r²SCAN+rVV10", "starting_structure": "a measured one from the Crystallography Open Database"}, "ground_state": {"method": "r²SCAN+rVV10", "program": "dft", "energy_above_hull_meV_per_atom": 466, "band_gap_eV": 1.76, "magnetic_order": "ferromagnetic", "kind_of_order_is_decided_in_this_method": false}, "notes_on_the_results": {"notes": ["Both edges belong to the minority spin.", "The remaining notes are on the crystal's structure and ground state.", "Its volume ends 6% smaller than in the measured structure from which it began. The calculation leaves out thermal and zero-point expansion.", "The magnetic order is undecided, since the lowest states are too close to rank with confidence."]}, "run_times": {"this_property": ["HSE06 single point with band energies (62 atoms, 18 k-points, bands at 8 k-points, spin-polarised): 86 s on 32 vCPUs (Intel Xeon)."]}}